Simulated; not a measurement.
{"formula": "GaSn", "space_group": "Pm-3m", "property": "plasma frequency and Fermi velocity", "method": {"name": "r²SCAN", "program": "The DFT code and BoltzTraP2 26.3.1", "known_error": "In our tests on 28 metals, its plasma frequencies missed the measured ones by 13% in the median and were mostly too high, most of all in the magnets Fe and FeSn, at 1.7 and 2.6 times the measured."}, "notes": ["BoltzTraP2 interpolated the bands from 168 irreducible k-points. The sums over the Fermi surface are at 300 K, without spin–orbit coupling. The plasma frequency is Drude's, unscreened. All electrons are taken to have one mean free path λ, which isn't calculated. Correlations that make electrons heavier are left out.", "The remaining notes are on the crystal's structure and ground state.", "r²SCAN puts grey tin, the reference for Sn, about 0.1 eV per atom too far below white tin, the metal (against the real difference in Mehl et al., arXiv:2010.07168). So a metal's formation energy can be about 0.1 eV too high for each Sn atom, as our fit to measured intermetallics also finds, with a wide scatter. That changes its energy above the hull only where elemental Sn is a competing phase."], "structure": {"cell": {"a": 3.574}, "sites": [["Ga", "1a", 0, 0, 0], ["Sn", "1b", 0.5, 0.5, 0.5]], "relaxed_in": "r²SCAN", "starting_structure": "a calculated one from the Alexandria database"}, "values": {"plasma_frequency_eV": 11.45, "rms_fermi_velocity_1e5_m_per_s": 15.6, "resistivity_times_mean_free_path_1e-16_ohm_m2": 6.04}, "ground_state": {"method": "r²SCAN", "program": "dft", "energy_above_hull_meV_per_atom": 231, "magnetic_order": "none"}, "notes_on_the_results": {"notes": ["On their own k-mesh, these sums have 0.47 states per eV and atom at the Fermi level."]}, "run_times": {"this_property": ["r²SCAN single point with band energies, 3 runs (2 atoms, 11×11×11 k-mesh): from 5 s (bands at 70 k-points) to 7 s (bands at 320 k-points) on 4 vCPUs (AMD EPYC), summing to 18 s.", "BoltzTraP2, band interpolation and Boltzmann transport, 2 runs (2 atoms, 7 bands): 14 s (70 irreducible k-points) and 25 s (168 irreducible k-points) on 4 vCPUs (Intel Xeon).", "Together these used 3.8 vCPU-minutes."]}}